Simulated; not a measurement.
{"formula": "RuB2", "space_group": "P6_3/mmc", "property": "vacancy", "of": {"defect": "B vacancy", "charge": 0}, "method": {"name": "r²SCAN supercell, relaxed in a fixed cell", "program": "dft", "known_error": "In 25 pure metals the vacancy's energy was 0.3 eV from the measured one on average and up to 1.1 eV off; no alloy or metallic compound was checked, and of magnetic compounds only two oxides, whose O vacancies were 0.3 and 0.9 eV too high."}, "notes": ["It is in a supercell of 72 atoms that repeats every 9.3 Å."], "caution": "Some of these results are doubtful; see the notes after them.", "values": {"formation_energy_with_its_atom_put_in_its_element_eV": 0.52, "the_same_with_no_atom_moved_eV": 0.75, "element_as": "α-rhombohedral B (space group R-3m)", "change_of_net_moment_muB": 0.0}, "structure": {"cell": {"a": 2.913, "c": 7.24}, "sites": [["Ru", "2c", "1/3", "2/3", 0.25], ["B", "4f", "1/3", "2/3", 0.5528]], "relaxed_in": "r²SCAN", "starting_structure": "a calculated one from the Alexandria database"}, "ground_state": {"method": "r²SCAN", "program": "dft", "energy_above_hull_meV_per_atom": 16, "magnetic_order": "none"}, "notes_on_the_results": {"notes": ["Relaxing moves the nearest atoms: 3 B by 0.09 Å inwards; 4 Ru by 0.03 Å outwards.", "A learned potential (PET-OMat) gave DFT its first guess, and found no other low minimum by pushing the atoms around this vacancy.", "The crystal lies above a mixture that has elemental B, so B's chemical potential in it may be above the element's, which would raise the energy by as much.", "The remaining notes are on the crystal's structure and ground state.", "The crystal lies 16 meV per atom above another structure of this formula, a measured one (COD 1510818) in space group Pmmn."]}, "run_times": {"this_property": ["The learned potential PET-OMat, relaxations of a supercell with a vacancy (71 atoms, 1 defect position): 27 s on 16 vCPUs (AMD EPYC).", "r²SCAN relaxation in a fixed cell, 2 runs (3×3×3 k-mesh): 16 s (72 atoms, 6 steps) and 18 s (71 atoms, 5 steps) on 16 vCPUs (AMD EPYC).", "r²SCAN single point, 5 runs: from 11 s (71 atoms, 3×3×3 k-mesh) to 80 s (71 atoms, 320 k-points) on 16 vCPUs (AMD EPYC), summing to 2.7 min.", "r²SCAN single point (6 atoms, 324 k-points): 4 s on 4 vCPUs (AMD EPYC).", "Together these used 60 vCPU-minutes.", "Its runs, timed or not, include those on the perfect crystal, but not any shared ones behind its element's energy."]}}